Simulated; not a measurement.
{"formula": "Sr2Au3ZnSb4", "space_group": "P-4m2", "property": "orbital make-up of the electronic states", "method": {"name": "r²SCAN+rVV10, with Löwdin's projections of the states", "program": "our DFT code", "known_error": "In our tests on 61 crystals, our DFT code and VASP agreed within 0.05 eV on a centre and 1 point on a share nine times in ten, but another choice of orbitals often changes a share by 10 to 60% of itself, and typically moves a centre by 0.1 eV, or by 0.3 for an early metal's d and 0.7 for a metal's p."}, "notes": ["Our DFT code projects the states on free atoms' orbitals, made orthogonal by Löwdin's method, and our own script averages over energy, so counts and shares are approximate.", "A shell's centre is the mean energy of the middle 80% of its filled states, over all its element's atoms, and its marks are the means around their 10% and 90% points. Its count includes its share of the bonds, so a formally empty shell has one too.", "In our tests against measurement (in arXiv:1505.05245 and arXiv:2007.11150), r²SCAN put the d states of Zn and Cd 1.6 to 3.2 eV too high.", "Energies are from the Fermi level, and states are counted down to −12 eV, or −17 for Zn 3d, Sb 5s and Sb 5p. A shell may have gaps between its marks, so its centre is a mean and needn't be a level. Weight in a distant band can pull a mark far out, and the centre too.", "Densities of states are of both spins, and are converged to about 5%, except beside narrow peaks and in dips. Those at the Fermi level are averaged over about 0.1 eV, so beside a steep edge they take in its tail.", "The rest of the states lies in shells that aren't named, such as most elements' outer s, or in no orbital, as between the atoms. Most metals' empty p shells aren't projected on, so their neighbours' counts and shares take in part of that weight.", "The empty d shell of Sr is projected on for the shares, and not for the counts.", "The d shell of Sr is wide enough to take in part of the neighbours' states, so its weight at the Fermi level can be too high.", "These states are calculated without spin–orbit coupling, which would split Au 5d and Sb 5p."], "structure": {"cell": {"a": 4.725, "c": 11.363}, "sites": [["Sr", "2g", 0, 0.5, 0.2439], ["Au", "1a", 0, 0, 0], ["Au", "2g", 0, 0.5, 0.6388], ["Zn", "1b", 0.5, 0.5, 0], ["Sb", "1c", 0.5, 0.5, 0.5], ["Sb", "1d", 0, 0, 0.5], ["Sb", "2g", 0, 0.5, 0.8713]], "relaxed_in": "r²SCAN+rVV10", "starting_structure": "a calculated one from the Alexandria database"}, "values": {"filled_shells": {"Au 5d": {"electrons_per_atom": 9.7, "centre_eV": -5.24, "lower_mark_eV": -6.3, "upper_mark_eV": -3.5}, "Zn 3d": {"electrons_per_atom": 10.0, "centre_eV": -7.99, "lower_mark_eV": -8.1, "upper_mark_eV": -7.9}, "Sb 5s": {"electrons_per_atom": 1.8, "centre_eV": -9.82, "lower_mark_eV": -11.6, "upper_mark_eV": -3.4}, "Sb 5p": {"electrons_per_atom": 4.0, "centre_eV": -3.59, "lower_mark_eV": -6.7, "upper_mark_eV": -0.9}}, "states_at_the_fermi_level_per_eV_per_atom": 0.2, "mean_states_per_eV_per_atom_in_ranges_from_the_fermi_level": {"−1.5 to 0 eV": 0.32, "−0.3 to 0 eV": 0.25, "0 to 0.3 eV": 0.15, "0 to 1.5 eV": 0.36}, "shares_at_the_fermi_level_percent": {"Sb 5p": 52, "Sr 4d": 12, "Au 5d": 10, "Sb 5s": 6, "the rest": 20}, "states_at_the_fermi_level_per_eV_per_atom_of_its_element": {"Sr 4d": 0.11, "Au 5d": 0.063, "Zn 3d": 0.004, "Sb 5s": 0.032, "Sb 5p": 0.26}}, "ground_state": {"method": "r²SCAN+rVV10", "program": "our DFT code", "energy_above_hull_meV_per_atom": 103, "magnetic_order": "none"}, "notes_on_the_results": {"notes": ["Within 1.5 eV of the Fermi level the density of states, per eV and atom and averaged over about 0.1 eV, is highest (0.76) at +1.30 eV. Within 1.5 eV of the Fermi level it is lowest (0.13) at +0.20 eV."]}, "run_times": {"this_property": ["Our DFT code, r²SCAN+rVV10 single point with density of states, 2 runs (10 atoms, 192 k-points, 1,176-point k-mesh for the density of states): 55 to 93 s each on 16 vCPUs (Intel Xeon).", "Of these, the runs added for the analysis of the shells (methods run: r²SCAN+rVV10) used 25 vCPU-minutes.", "Of these, the runs added for the analysis of the Fermi level (methods run: r²SCAN+rVV10) used 15 vCPU-minutes.", "A calculation may also rest on runs that weren't added for it."]}}